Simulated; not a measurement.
{"formula": "La2NiSb", "space_group": "Pnma", "property": "relaxed structure and formation energy", "method": {"name": "r²SCAN+rVV10", "program": "dft", "known_error": "On compounds with a large volume per atom in our tests, it missed measured formation enthalpies by 0.06 eV per atom and volumes by 1.7% on average."}, "notes": ["A learned potential took the relaxation's first steps, and DFT finished it. No distortion of lower symmetry was looked for, except any that an order of spins or orbitals brings, so the crystal may be unstable against one.", "The values with spin–orbit coupling rest on a further run, with no atom moved and the spins started along c. All the others leave it out.", "The hull is built from a list of measured and predicted phases of these elements, in the same method. Most of those were relaxed by a learned potential and then loosely by DFT, which in a few left the potential's cell as it was.", "In our tests the cohesive energies of 22 transition metals missed by 0.4 eV per atom on average, and a compound carries its elements' errors in proportion.", "A label such as La1 counts that element's sites, in the structure's order.", "The formation energy is relative to double hcp La, ferromagnetic fcc Ni and rhombohedral Sb.", "Our list of phases has no other structure of this formula, so none was compared."], "caution": "Some of these results are doubtful; see the notes after them.", "values": {"formation_energy_eV_per_atom": -0.913, "energy_above_hull_meV_per_atom": 0, "cohesive_energy_eV_per_atom": 4.95, "band_gap_eV": 0.0, "states_at_fermi_level_per_eV_per_atom": 0.29, "unenhanced_sommerfeld_coefficient_mJ_per_K2_per_mol_of_atoms": 0.68, "density_g_per_cm3": 6.9, "volume_Å3_per_atom": 27.57, "magnetic_order": "antiferromagnetic", "kind_of_order_is_decided_in_this_method": true, "net_moment_μB_per_formula_unit": 0.0, "formation_energy_with_spin_orbit_eV_per_atom": -0.915, "band_gap_with_spin_orbit_eV": 0.0, "states_at_fermi_level_with_spin_orbit_per_eV_per_atom": 0.29, "dimensions_of_bonding": 3, "is_polar": false, "nearest_neighbours_Å": {"Ni–Ni": 2.55, "La–Ni": 2.7, "Ni–Sb": 2.71}, "neighbours": {"La1": "3 Ni (1 at 2.70 and 2 at 3.12 Å), 4 Sb (2 at 3.32 and 2 at 3.34 Å) and 5 La (1 at 3.55, 2 at 3.90 and 2 at 4.01 Å)", "La2": "3 Ni (1 at 2.86 and 2 at 3.02 Å), 4 Sb (2 at 3.35, 1 at 3.46 and 1 at 3.55 Å) and 5 La (1 at 3.55, 2 at 3.90 and 2 at 4.01 Å)", "Ni": "2 Ni at 2.55 Å, 6 La at 2.70 to 3.12 Å and 1 Sb at 2.71 Å", "Sb": "1 Ni at 2.71 Å and 8 La at 3.32 to 3.55 Å"}, "lowest_mixture_of_other_formulas": [{"formula": "La4Sb3", "space_group": "I-43d", "share_of_atoms": 0.442, "formation_energy_eV_per_atom": -1.338, "structure_is_from": "the Materials Project"}, {"formula": "La7Ni16", "space_group": "I-42m", "share_of_atoms": 0.316, "formation_energy_eV_per_atom": -0.277, "structure_is_from": "the Materials Project"}, {"formula": "La5NiSb2", "space_group": "Pnma", "share_of_atoms": 0.242, "formation_energy_eV_per_atom": -0.888, "structure_is_by_analogy": true}], "energy_above_that_mixture_meV_per_atom": -19}, "structure": {"cell": {"a": 8.239, "b": 4.565, "c": 11.73}, "sites": [["La", "4c", 0.0377, 0.25, 0.1994], ["La", "4c", 0.2813, 0.25, 0.9503], ["Ni", "4c", 0.4366, 0.25, 0.5196], ["Sb", "4c", 0.1719, 0.25, 0.6572]], "relaxed_in": "r²SCAN+rVV10", "before_relaxation": {"source": "a calculated one from the Open Quantum Materials Database", "space_group": "Pnma", "cell": {"a": 8.284, "b": 4.545, "c": 11.762}, "sites": [["La", "4c", 0.0406, 0.25, 0.2015], ["La", "4c", 0.2843, 0.25, 0.9508], ["Ni", "4c", 0.4312, 0.25, 0.5204], ["Sb", "4c", 0.1697, 0.25, 0.6594]]}}, "notes_on_the_results": {"notes": ["The states at the Fermi level are averaged over about 0.1 eV. Its bands overlap so little that this average may be what gives it most of them, so they and the Sommerfeld coefficient are only rough.", "The relaxed crystal is itself among the listed phases, one from OQMD.", "Only some starts reach its moments, and DFT often gives such a metal moments that the real one lacks, so this one's may not be real.", "It has no gap, as the valence and conduction bands overlap, by at least 0.17 eV.", "With spin–orbit coupling it has no gap, as the valence and conduction bands overlap by at least 0.17 eV. Without it there is none, as they overlap by at least 0.17 eV. The two overlaps come from different k-points, so a change in them needn't all be the coupling's."]}, "run_times": {"relaxation_and_ground_state": ["r²SCAN+rVV10 single point (16 atoms, 30 k-points, spin-polarised): 4.2 min on 4 vCPUs (Intel Xeon).", "r²SCAN+rVV10 single point, 11 runs (16 atoms): from 11 s (120 k-points, light settings) to 2.1 min (192 k-points, spin-polarised) on 16 vCPUs (AMD EPYC), summing to 12 min.", "r²SCAN+rVV10 relaxation, 2 runs (16 atoms, 96 k-points): 1.8 min (6 steps) and 3.5 min (spin-polarised, 9 steps) on 16 vCPUs (AMD EPYC).", "r²SCAN+rVV10 relaxation (16 atoms, 192 k-points, spin-polarised, 5 steps): 59 s on one H100 GPU.", "r²SCAN+rVV10 single point with band energies (16 atoms, 192 k-points, bands at 102 k-points, spin-polarised): 3.4 min on 16 vCPUs (AMD EPYC).", "r²SCAN+rVV10 single point with band energies, 2 runs (16 atoms, 192 k-points, spin-polarised): 18 s (bands at 7 k-points) and 18 s (bands at 21 k-points) on one H100 GPU.", "r²SCAN+rVV10 single point with density of states (16 atoms, 48 k-points, 384-point k-mesh for the density of states, spin-polarised): 1.7 min on 16 vCPUs (AMD EPYC).", "r²SCAN+rVV10+SOC single point with density of states (16 atoms, 48 k-points, 384-point k-mesh for the density of states): 12 min on 16 vCPUs (AMD EPYC).", "r²SCAN+rVV10+SOC single point with band energies (16 atoms, 48 k-points, bands at 12 k-points): 30 s on one H100 GPU.", "Together these used 9.4 vCPU-hours and 2.1 min of an H100."]}}